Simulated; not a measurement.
{"formula": "Pb2MgO2Cl2", "space_group": "C2/m", "property": "refractive index and optical absorption", "method": {"name": "r²SCAN+rVV10 by independent particles, moved to HSE06's gap, without excitons, local fields, phonons or spin–orbit coupling", "program": "dft", "known_error": "In our tests on 54 crystals with direct gaps over 1.2 eV, it missed the refractive index measured below the gap by 3% on average, while Abbe numbers were about a quarter too high, and absorption near the edge was often only half the measured."}, "notes": ["Local fields would lower the index and the absorption most for light polarised perpendicular to its layers. In our tests on four layered semiconductors, that index less the one within the layers was 0.2 to 0.6 too high, so a large birefringence may be half the real one, and a small one many times too small or of the wrong sign. If p, d or f levels of Pb form a band edge, spin–orbit coupling mixes them, which can shrink the spread between polarisations.", "The onsets share the error of HSE06's gap. In our tests on ten halides of Tl or Pb, HSE06 without spin–orbit coupling missed the measured gap by 0.3 eV on average, either way.", "In our tests on five halides of Tl or Pb, HSE06's gap with the coupling was 0.4 to 1.0 eV narrower than the measured one.", "Coordinates of k are in the reciprocal axes of the conventional cell.", "The remaining notes are on the crystal's structure and ground state.", "The gap in r²SCAN+rVV10 is typically 20 to 30% too narrow, by our tests.", "With spin–orbit coupling a gap in r²SCAN+rVV10 is usually too narrow, so it needn't be nearer the real one than the gap without."], "caution": "Some of these results are doubtful; see the notes after them.", "structure": {"cell": {"a": 11.934, "b": 3.697, "c": 7.618, "beta": 123.3}, "sites": [["Pb", "4i", 0.1852, 0, 0.7598], ["Mg", "2a", 0, 0, 0], ["O", "4i", 0.1839, 0, 0.0614], ["Cl", "4i", 0.4342, 0, 0.7222]], "relaxed_in": "r²SCAN+rVV10", "starting_structure": "a calculated one from the Open Quantum Materials Database"}, "values": {"refractive_index_at_long_wavelengths": 2.08, "electronic_permittivity": 4.31, "refractive_index_at_589_nm": 2.14, "refractive_index_at_589_nm_by_polarisation": {"nearly perpendicular to the ab plane": 2.11, "at 7° from a": 2.15, "along b": 2.17}, "birefringence_at_long_wavelengths": 0.052, "birefringence_at_589_nm": 0.057, "abbe_number": 22, "onset_of_direct_absorption_at_1_per_μm_eV": 3.77, "onset_above_band_gap_eV": 0.12, "onset_of_direct_absorption_at_10_per_μm_eV": 4.77, "direct_absorption_at_589_nm_per_μm": 0, "efficiency_of_an_ideal_solar_cell_0.5_μm_thick_by_direct_absorption_percent": 0.3}, "ground_state": {"method": "r²SCAN+rVV10", "program": "dft", "energy_above_hull_meV_per_atom": 50, "magnetic_order": "none"}, "notes_on_the_results": {"notes": ["Every transition is moved up by 0.59 eV, which makes the least direct gap 3.74 eV, as in HSE06. The band gap in HSE06 is 3.65 eV, and without phonons nothing is absorbed between the two.", "The transition across r²SCAN+rVV10's least direct gap, at a point near k = (1.09, 0, −0.32), is allowed: its Kane energy 2|p|²/m is 1.12 eV, as a mean over polarisations.", "Some polarisation reaches 1 per μm at 3.74 eV, and at 4.69 eV all of them do, a spread of 0.96 eV. The first polarisation lies at 59° from a and the last along b, 90° apart.", "Up to 11 eV, the mean ε₂, smoothed by 0.1 eV, has a peak of 6.6 at 7.3 eV.", "Spin–orbit coupling, which is left out, narrows the least direct gap by 0.16 eV, and may move the onsets by as much."]}, "run_times": {"this_property": ["HSE06 single point with band energies (7 atoms, 45 k-points, bands at 9 k-points): 5 s on 16 vCPUs (AMD EPYC).", "r²SCAN+rVV10 single point with independent-particle optics (7 atoms, 135 k-points, 60 bands, k·p interpolation between the k-points): 36 s on 4 vCPUs (Intel Xeon).", "r²SCAN+rVV10 single point with independent-particle optics (7 atoms, 135 k-points, 1 k-point for the optics, 14 empty bands): 21 s on 4 vCPUs (Intel Xeon).", "Together these used 5.1 vCPU-minutes."]}}